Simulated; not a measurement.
{"formula": "Cu5As", "space_group": "Cmme", "property": "Bader charges", "method": {"name": "r²SCAN, with Bader's analysis of the density", "program": "our DFT code", "known_error": "In our tests on over 100 crystals, our DFT code's and VASP's mean charges of an element differed by 0.01 e in the median, and by about 0.3 e at most, in perchlorates, where our DFT code's match a calculation with all the electrons."}, "notes": ["Sites are numbered by element in the order of the structure's list, and are given only where an element's atoms differ by 0.05 e or more.", "A Bader charge is not an oxidation state: in a salt it's usually smaller, and in an alloy it also counts how the atoms share the space.", "Our own script averages the atoms' charges, and gives any maximum of the density on a bond between two like atoms of a non-metal or metalloid to those atoms.", "Electrons between the atoms, as in an electride, count as an atom's unless the density has a maximum there."], "caution": "The crystal's structure or ground state is in some doubt; see the notes after the results.", "values": {"mean_charges_e": {"Cu": 0.08, "As": -0.41}, "charges_of_unlike_sites_e": {"Cu1": 0.15, "Cu2": 0.1, "Cu3": 0.03, "Cu4": 0.07}, "mean_basin_volumes_Å3": {"Cu": 11.5, "As": 16.5}}, "structure": {"cell": {"a": 5.154, "b": 7.339, "c": 7.831}, "sites": [["Cu", "4a", 0.25, 0, 0], ["Cu", "4g", 0, 0.25, 0.1782], ["Cu", "4g", 0, 0.25, 0.4986], ["Cu", "8l", 0.25, 0, 0.3403], ["As", "4g", 0, 0.25, 0.8311]], "relaxed_in": "r²SCAN", "starting_structure": "a calculated one from the Alexandria database"}, "ground_state": {"method": "r²SCAN", "program": "our DFT code", "energy_above_hull_meV_per_atom": 51, "magnetic_order": "none"}, "notes_on_the_results": {"notes": ["The remaining notes are on the crystal's structure and ground state.", "Another structure of this formula, one from Alexandria in space group Cmmm, lies 17 meV per atom below the crystal."]}, "run_times": {"this_property": ["Our DFT code, r²SCAN single point with Bader charges (12 atoms, 640 k-points): 21 s on 16 vCPUs (Intel Xeon)."]}}